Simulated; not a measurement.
{"formula": "VBe12", "space_group": "I4/mmm", "property": "phonon-limited electrical resistivity", "method": {"name": "An attempt at harmonic phonons and their coupling to each spin's electrons by linear response in PBEsol, without spin–orbit coupling, and then at the Boltzmann equation with the spins held as they came out, whose result our own script scales to the converged plasma energies", "program": "dft"}, "notes": ["Magnons and disorder of the spins are left out. They add to the resistivity and mix the two spins' currents, the more so the nearer the ordering temperature is, which isn't calculated here.", "These numbers are for spins that are held in order, which can itself make directions differ. If the real crystal orders only below 300 K, or not at all, then at 300 K its current isn't polarised, and any disordered moments may scatter more than the phonons do.", "It's in PBEsol since we don't run r²SCAN's linear response on magnets.", "The remaining notes are on the crystal's structure and ground state.", "r²SCAN can give a metal moments that are too large, or that the real one lacks, and can choose the wrong order."], "caution": "Some of these results are doubtful; see the notes after them.", "structure": {"cell": {"a": 7.213, "c": 4.139}, "sites": [["V", "2a", 0, 0, 0], ["Be", "8f", 0.25, 0.25, 0.25], ["Be", "8i", 0.3488, 0, 0], ["Be", "8j", 0.2884, 0.5, 0]], "relaxed_in": "r²SCAN", "starting_structure": "a calculated one from the Materials Project"}, "values": {"resistivity_300K_microohm_cm": null}, "ground_state": {"method": "r²SCAN", "program": "dft", "energy_above_hull_meV_per_atom": 0, "magnetic_order": "antiferromagnetic"}, "notes_on_the_results": {"notes": ["No value is given. PBEsol loses or turns 50% of its moments, so the response would be of another state than the ground state's. Either state may be the real one.", "The run's numbers follow all the same. They may be far off.", "The DFT code relaxed the crystal again in PBEsol, starting from the ground state's magnetic order, where its volume is 1.1% smaller. The moments within its atoms' spheres are 53% below the ground state's. Linear response gave its harmonic phonons and their coupling to each spin's electrons, on a mesh that stands for a supercell 13 Å wide.", "With the spins held as they came out, the Boltzmann equation gives a perfect crystal 15.1 μΩ cm from phonons at 300 K, as the inverse of its mean conductivity. It is 19.1 in the plane of a and b, and 10.6 along c. The mean free path, weighted by the current, is 13.0 nm.", "Carriers, in PBEsol: those of each spin have a plasma energy of 2.84 eV and 0.11 states per eV per atom, with λ = 0.25 and λ_tr = 0.29. λ_tr counts each collision by how much it turns the current.", "The two spins conduct alike along every direction, so the current isn't polarised.", "By Drude's formula, the resistivity is scaled from the plasma energies on the Fermi surface's mesh to the converged ones. On half as many points along each axis of that mesh, it differs by up to 5%. For any spin that carries much of the current, the full mesh's density of states is within 3% of the converged one. The phonons' own mesh wasn't refined. At q = (0.5, 0, 0) and q = (0.5, 0, 0.5) in the reciprocal axes of the cell that is given, where a distortion would double the magnetic cell, the phonons are merely interpolated, so an instability there could be missed."], "on_the_method": {"known_error": "It leaves out magnons and disorder of the spins, and in our tests it gave 0.24 to 0.79 times the measured resistivities of seven magnets that are ordered at 300 K, and Fe's current a polarisation of 21%, against 77% measured in a film (arXiv:2412.20531). Those runs had passed the checks that this one failed."}}, "run_times": {"this_property": ["PBEsol single point (26 atoms, 48 k-points, spin-polarised): 8 s on 4 vCPUs (Intel Xeon).", "PBEsol single point (26 atoms, 400 k-points, spin-polarised): 16 s on 16 vCPUs (Intel Xeon).", "PBEsol relaxation (26 atoms, 225 k-points, spin-polarised, 6 steps): 9 s on 16 vCPUs (Intel Xeon).", "PBEsol DFPT electron–phonon coupling with its ground state and Boltzmann resistivity (26 atoms, 216 k-points, 8-point q-mesh, 4,096-point fine k- and q-mesh, spin-polarised): 25 min on 60 vCPUs (Intel Xeon).", "Together these used 25 vCPU-hours."]}}